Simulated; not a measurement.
{"material": "amorphous Sb₃₈Te₄₆Se₁₆", "family": "selector and phase-change alloys", "design": {"base": "Te", "second": "Sb", "second_percent": 38, "third": "Se", "third_percent": 16, "fourth": null, "fourth_percent": 0}, "nominal_atomic_percent": {"Sb": 38.0, "Se": 16.0, "Te": 46.0}, "method": "One cell of this glass, which learned potentials quenched from the melt and DFT then relaxed. One cell's values scatter about the glass's. The melts were cooled under a load, which was chosen to bring six trial glasses near their measured densities. So fast a quench leaves more disorder than a real glass has, and the composition may really crystallise or unmix. VASP then calculated the cells in r²SCAN+rVV10 at one k-point, without spin. A cell counts as relaxed if no force is over 0.15 eV/Å. A learned potential proposes how the ions follow a strain or a field, and directions in which it slides are pinned. That can leave one cell's modulus a fifth too high. The moduli are Voigt's averages, an upper bound. Neighbours are counted within 0.4 Å of the sum of their covalent radii but not across four-membered rings, and their means are over the atoms. The mean bond length averages each kind of bond's median. The formation energy is from the elements' crystals and molecules, whose runs had their own cutoff and k-meshes, with no correction. The electrons' responses are plain r²SCAN's. The spectrum is of independent electrons on a finer mesh, with the empty bands raised by HSE06's shift. Tauc's line is fitted where α is 100,000 to 400,000 per cm. The index is at 1550 nm, from that spectrum alone. The index leaves out the defects' absorption, below the Tauc gap or under 0.25 eV in r²SCAN. A nearly gapless cell's index can be a fifth from the others'.", "check_against_measurements": {"summary": "Against measurements on chalcogenide films and glasses, this method's mean error, and its root-mean-square error in a change, were: density 3% low and 4% (32 cases, and 1 with no value); Young's modulus 14% low and 20% (32 cases); index 7% high and 11% (18 cases); dielectric constant κ 4% high and 24% (8 cases, and 2 with no value); Tauc gap 22% low and 29% (27 cases). Over amorphous materials of all sorts, they were 1% high and 2% for 50 bond lengths, and 1% high and 13% for 53 coordination numbers. Between like materials the Tauc gap did no better than predicting no change. There were too few cases to judge dielectric constant κ. No formation energy or thermal conductivity was compared.", "properties": {"density": {"bar": "met", "least_change_taken_as_resolved": "10%"}, "Young's modulus": {"bar": "missed, with an error in a change of 20%, against a bar of 13% and 44% for predicting no change", "least_change_taken_as_resolved": "22%"}, "refractive index": {"bar": "missed, with an error in a change of 11%, against a bar of 3.5% and 22% for predicting no change", "least_change_taken_as_resolved": "13%"}, "mean bond length": {"bar": "missed, with an error in a change of 2.7% among films, against a bar of 2% and 22% for predicting no change", "least_change_taken_as_resolved": "4%"}, "mean coordination number": {"bar": "missed, with an error in a change of 13% (15% among films), against a bar of 10% and 69% for predicting no change", "least_change_taken_as_resolved": "17%"}}, "failed": {"Tauc gap, between like materials": "an error in a change of 29%, against a bar of 9% and 24% for predicting no change"}}, "atoms_in_the_cell": {"Sb": 38, "Se": 16, "Te": 46}, "density_g_per_cm3": 5.669, "youngs_modulus_gpa": 19.395, "mean_coordination": 2.6, "mean_bond_length_angstrom": 2.821, "formation_energy_ev_per_atom": -0.046, "bulk_modulus_gpa": 15.661, "shear_modulus_gpa": 7.497, "failures": [], "structure_from_the_learned_potential": {"cubic_cell_side_angstrom": 14.851, "positions_angstrom": {"Sb": [[8.821, 4.297, 5.53], [6.016, 10.428, 1.939], [3.939, 0.028, 12.424], [1.301, 9.756, 8.5], [4.487, 11.507, 6.636], [5.054, 7.653, 14.709], [6.608, 11.161, 12.865], [5.585, 3.717, 12.415], [11.651, 3.85, 7.209], [12.146, 14.401, 6.927], [5.702, 2.076, 5.752], [8.765, 3.632, 9.824], [8.661, 12.218, 8.283], [2.906, 3.435, 1.866], [6.816, 13.361, 4.133], [13.689, 12.047, 1.286], [9.72, 0.256, 3.279], [13.061, 8.493, 10.484], [9.614, 12.057, 0.327], [8.573, 5.704, 14.372], [12.027, 12.686, 10.688], [11.108, 8.507, 0.673], [7.391, 8.202, 5.016], [0.318, 8.595, 14.637], [14.773, 2.857, 5.225], [12.045, 10.126, 7.083], [2.727, 5.504, 12.709], [13.471, 5.326, 13.666], [0.198, 0.96, 0.931], [9.25, 7.489, 8.547], [0.031, 1.528, 11.321], [9.299, 2.778, 14.326], [0.052, 4.851, 9.68], [3.265, 5.211, 4.242], [7.949, 0.285, 11.8], [2.76, 8.937, 4.474], [5.609, 8.687, 9.221], [11.148, 4.342, 2.747]], "Se": [[4.961, 8.061, 3.305], [1.202, 6.934, 3.975], [4.586, 12.084, 3.687], [13.522, 12.771, 8.49], [7.061, 9.767, 7.154], [13.194, 3.724, 11.42], [7.392, 9.642, 10.879], [9.531, 6.357, 2.096], [9.329, 12.528, 12.673], [4.446, 7.456, 12.149], [13.753, 8.185, 7.973], [5.923, 5.147, 0.197], [10.066, 2.383, 11.82], [0.632, 6.737, 11.586], [5.839, 0.848, 3.485], [8.076, 10.25, 3.545]], "Te": [[7.355, 5.511, 7.668], [1.776, 13.875, 10.704], [6.19, 4.484, 4.277], [10.384, 7.922, 5.978], [5.816, 13.327, 10.964], [12.091, 3.205, 0.238], [3.438, 12.971, 14.556], [0.566, 11.774, 5.454], [13.636, 9.471, 4.601], [11.705, 10.607, 3.012], [7.553, 5.603, 11.461], [3.742, 10.443, 13.273], [11.951, 1.604, 4.317], [7.767, 8.927, 14.591], [2.422, 3.423, 10.188], [2.231, 6.508, 0.537], [0.491, 13.445, 13.804], [3.983, 7.44, 6.647], [6.302, 2.053, 10.018], [13.728, 2.097, 8.156], [13.798, 13.956, 4.616], [6.377, 1.561, 14.114], [1.239, 10.428, 1.687], [2.617, 0.595, 2.335], [8.473, 1.67, 6.496], [13.461, 5.325, 5.662], [3.859, 10.936, 9.448], [10.019, 14.466, 9.512], [11.163, 6.863, 13.017], [0.149, 10.509, 10.992], [2.509, 0.591, 8.453], [12.642, 10.581, 13.95], [13.431, 7.131, 1.522], [12.915, 14.806, 12.72], [11.128, 14.399, 0.918], [10.695, 10.062, 9.825], [7.066, 13.14, 1.017], [8.719, 2.793, 2.522], [11.244, 5.662, 9.489], [10.149, 12.357, 5.912], [6.266, 13.7, 7.164], [2.383, 7.159, 8.947], [2.452, 3.533, 6.305], [1.451, 2.389, 13.647], [0.161, 3.703, 2.366], [2.696, 13.728, 6.196]]}}, "structure_relaxed_by_dft": {"cubic_cell_side_angstrom": 15.103, "positions_angstrom": {"Sb": [[9.023, 4.242, 5.492], [6.173, 10.582, 2.205], [4.087, 0.131, 12.867], [1.239, 9.918, 8.578], [4.457, 11.929, 6.829], [5.22, 8.373, 14.976], [6.893, 11.536, 13.049], [5.491, 4.193, 13.206], [11.858, 3.965, 7.364], [12.306, 14.53, 7.014], [5.906, 1.906, 6.001], [8.452, 3.787, 10.099], [8.97, 12.359, 8.563], [2.755, 3.49, 1.923], [6.932, 13.557, 4.344], [14.005, 12.089, 1.267], [9.895, 0.223, 3.296], [13.33, 8.461, 10.623], [9.79, 12.199, 0.345], [8.679, 5.842, 14.538], [12.516, 12.739, 10.686], [11.516, 8.646, 0.55], [7.52, 8.375, 5.269], [0.51, 8.592, 14.916], [14.915, 2.875, 5.287], [12.317, 10.329, 7.155], [3.064, 5.906, 12.766], [13.655, 5.389, 13.633], [0.188, 1.002, 0.881], [9.488, 7.58, 8.695], [0.003, 1.528, 11.648], [9.284, 2.824, 14.49], [15.085, 4.803, 9.726], [3.314, 5.149, 4.317], [7.932, 0.383, 11.884], [2.863, 8.873, 4.743], [5.735, 9.017, 9.36], [11.436, 4.319, 2.404]], "Se": [[5.143, 8.134, 3.691], [1.368, 6.888, 3.94], [4.725, 12.268, 3.78], [13.871, 12.925, 8.459], [7.136, 10.036, 7.292], [13.343, 3.762, 11.495], [7.554, 10.178, 10.898], [9.792, 6.33, 1.892], [9.424, 12.732, 12.947], [4.648, 8.005, 12.426], [13.993, 8.364, 8.043], [6.118, 5.463, 0.309], [9.954, 2.522, 11.956], [0.231, 6.918, 11.509], [6.043, 0.81, 3.648], [8.262, 10.38, 3.741]], "Te": [[7.621, 5.725, 7.601], [1.805, 14.282, 11.057], [6.328, 4.392, 4.567], [10.567, 8.171, 6.145], [5.72, 13.604, 11.253], [12.251, 3.213, 15.015], [3.517, 13.269, 14.92], [0.55, 11.843, 5.425], [13.862, 9.567, 4.641], [11.954, 10.63, 2.968], [7.191, 5.86, 11.592], [3.832, 10.764, 13.572], [12.182, 1.477, 4.307], [7.939, 9.132, 14.793], [2.41, 3.448, 10.423], [2.446, 6.509, 0.395], [0.523, 13.695, 14.133], [4.047, 7.494, 6.963], [6.258, 1.995, 10.136], [13.896, 2.186, 8.296], [13.948, 14.096, 4.673], [6.781, 1.15, 14.386], [1.251, 10.457, 1.798], [2.567, 0.672, 2.409], [8.704, 1.696, 6.632], [13.664, 5.378, 5.725], [3.857, 11.148, 9.595], [10.436, 14.574, 9.721], [11.394, 7.037, 13.077], [0.115, 10.654, 11.096], [2.44, 0.721, 8.752], [13.002, 10.677, 14.131], [13.743, 7.165, 1.441], [13.195, 14.987, 13.006], [11.291, 14.558, 0.952], [10.864, 10.412, 9.841], [7.217, 13.1, 1.171], [8.992, 2.823, 2.551], [11.465, 5.757, 9.629], [10.313, 12.576, 6.06], [6.37, 13.974, 7.316], [2.292, 7.301, 9.128], [2.368, 3.496, 6.339], [1.473, 2.502, 13.904], [0.016, 3.8, 2.46], [2.497, 13.947, 6.47]]}}, "run_times": ["melt and quench on a learned NEP in LAMMPS, and an anneal on PET-MAD-S 1.6, 6 runs (100 atoms): 879 to 1,259 s each on 4 vCPUs (AMD EPYC).", "r²SCAN+rVV10 relaxation in VASP, 6 runs (100 atoms): 796 to 2,140 s each on 16 vCPUs (AMD EPYC, Intel Xeon).", "a step, with no result, 4 runs: 72 to 13,770 s each on 16 vCPUs (AMD EPYC, Intel Xeon).", "r²SCAN+rVV10 elastic constants in VASP, 6 runs (100 atoms): 845 to 1,363 s each on 16 vCPUs (AMD EPYC, Intel Xeon).", "HSE06 levels in VASP, 4 runs (100 atoms): 188 to 327 s each on 16 vCPUs (AMD EPYC, Intel Xeon).", "r²SCAN optical spectrum in VASP, 4 runs (100 atoms): 685 to 958 s each on 16 vCPUs (AMD EPYC, Intel Xeon)."]}